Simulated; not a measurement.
{"formula": "ZrMo2", "space_group": "Fd-3m", "property": "the elastic constants, and the bulk, shear and Young's moduli", "method": {"name": "small strains, starting from the crystal as relaxed in MS2", "program": "VASP 6.6.1", "run_in": "MS2", "as_run": ["VASP strained the relaxed crystal, in MS2."], "in_general": "The cell is strained slightly along each independent direction, its atoms are relaxed, and the elastic constants are read from the stresses, in the ground state's own method and magnetic order. The moduli are Hill's means for a dense polycrystal at 0 K. They say how a perfect crystal gives at first, and nothing of when it yields or breaks. Our DFT code, VASP or ABINIT gives the forces and stresses, and our own scripts fit the constants to them. Outside our DFT code they also relax the atoms, and they correct VASP's stress for its cutoff."}, "notes": ["VASP strained the relaxed crystal, in MS2."], "structure": {"origin_choice": 2, "cell": {"a": 7.566}, "sites": [["Zr", "8a", 0.125, 0.125, 0.125], ["Mo", "16d", 0.5, 0.5, 0.5]], "relaxed_in": "MS2", "starting_structure": "a measured one from the Crystallography Open Database"}, "values": {"bulk_modulus_in_GPa": 200, "shear_modulus_in_GPa": 60, "Young's_modulus_in_GPa": 164}, "notes_on_the_results": {"notes": ["Elastic constants in GPa (atoms relaxed under strains of about 2%): C₁₁ = 268, C₁₂ = 167, C₄₄ = 68.0.", "A polycrystal, by Hill's mean: bulk modulus 200 GPa, shear modulus 60.3 GPa, Young's modulus 164 GPa, Poisson's ratio 0.36."]}, "run_times": {"this_calculation": ["The learned potential PET-OMat, finite-difference Hessian to precondition DFT's relaxation, 2 runs (6 atoms): 9 s each on 4 vCPUs (AMD EPYC).", "VASP, MS2 relaxation in a fixed cell for the elastic constants (6 atoms, 13×13×13 k-mesh, 2 steps): 6.5 min on 32 vCPUs (AMD EPYC).", "VASP, MS2 relaxation in a fixed cell for the elastic constants (6 atoms, 13×13×13 k-mesh, 2 steps): 8.7 min on 16 vCPUs (Intel Xeon).", "Together these used 5.8 vCPU-hours."]}}